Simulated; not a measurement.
{"formula": "LiGeVTe3", "space_group": "P2_1/m", "property": "refractive index and optical absorption", "method": {"name": "r²SCAN+rVV10 by independent particles, moved to HSE06's gap, without excitons, local fields, phonons or spin–orbit coupling", "program": "dft", "known_error": "We have no test on magnets, and in our tests on 54 other crystals with direct gaps over 1.2 eV, it missed the refractive index measured below the gap by 3% on average."}, "notes": ["In a magnet one shift for all transitions is crude, and those within an ion's own shell, which colour many such crystals, are missing. Local fields would lower the index and the absorption most for light polarised perpendicular to its layers. In our tests on four layered semiconductors, that index less the one within the layers was 0.2 to 0.6 too high, so a large birefringence may be half the real one, and a small one many times too small or of the wrong sign. If p, d or f levels of Te form a band edge, spin–orbit coupling mixes them, which can brighten a weak or forbidden transition, though not one that parity forbids, and can shrink the spread between polarisations.", "Spin–orbit coupling, which is left out, narrows the band gap by an estimated 0.08 eV, and may move the onsets by as much.", "HSE06 can open a false gap in a magnetic chalcogenide, pnictide or intermetallic compound of V, Cr, Fe, Co or Ni that is really a metal, or make a real gap far too wide: in one of our tests three times the measured one.", "The onsets share the error of HSE06's gap. In our tests on 44 magnetic insulators of 3d metals, HSE06 missed the measured gap, mostly an edge of absorption, by 0.7 eV on average, and was usually too wide.", "The remaining notes are on the crystal's structure and ground state.", "r²SCAN+rVV10 can choose the wrong magnetic order, or give one to a crystal that really has none."], "caution": "The crystal's structure or ground state is in some doubt; see the notes after the results.", "values": {"refractive_index_at_long_wavelengths": 3.93, "electronic_permittivity": 15.5, "refractive_index_at_589_nm": 3.99, "refractive_index_at_589_nm_by_polarisation": {"along b": 4.11, "at 18° from c": 3.95, "at 28° from a": 4.05}, "birefringence_at_long_wavelengths": 0.866, "birefringence_at_589_nm": 0.159, "abbe_number": null, "onset_of_direct_absorption_at_1_per_μm_eV": 0.59, "onset_above_band_gap_eV": 0.08, "onset_of_direct_absorption_at_10_per_μm_eV": 1.47, "direct_absorption_at_589_nm_per_μm": 35, "efficiency_of_an_ideal_solar_cell_0.5_μm_thick_by_direct_absorption_percent": 14.1}, "structure": {"cell": {"a": 6.827, "b": 4.037, "c": 11.194, "beta": 100.08}, "sites": [["Li", "2e", 0.0588, 0.25, 0.1726], ["Ge", "2e", 0.3856, 0.25, 0.5514], ["V", "2e", 0.5366, 0.25, 0.1293], ["Te", "2e", 0.2317, 0.25, 0.9427], ["Te", "2e", 0.6541, 0.25, 0.7577], ["Te", "2e", 0.8183, 0.25, 0.3587]], "relaxed_in": "r²SCAN+rVV10", "starting_structure": "a calculated one from the Open Quantum Materials Database"}, "ground_state": {"method": "r²SCAN+rVV10", "program": "dft", "energy_above_hull_meV_per_atom": 62, "magnetic_order": "antiferromagnetic", "kind_of_order_is_decided_in_this_method": false}, "notes_on_the_results": {"notes": ["Every transition is moved up by 0.16 eV, which makes the least direct gap 0.58 eV, as in HSE06. The band gap in HSE06 is 0.51 eV, and without phonons nothing is absorbed between the two.", "The transition across r²SCAN+rVV10's least direct gap is weak: its Kane energy 2|p|²/m is 0.07 eV, as a mean over polarisations. The first transition at that point whose mean Kane energy is 1 eV or more lies 0.99 eV higher.", "Some polarisation reaches 1 per μm at 0.58 eV, and at 0.70 eV all of them do, a spread of 0.11 eV. The first polarisation lies at 6° from c and the last at 22° from a, 84° apart.", "Up to 8 eV, the mean ε₂, smoothed by 0.1 eV, has a peak of 14 at 3.7 eV.", "Light of 589 nm lies above the direct gap, so the index there is the real part of a complex one, which we haven't tested and which can change fast with the wavelength. The mean index doesn't rise from 656 nm to 486, where it is 4.27 and 3.56, so it has no Abbe number.", "Sunlight (AM1.5G) offers 66.6 mA/cm² above the band gap of 0.51 eV, of which a film 500 nm thick on a mirror, with no reflection at its front, absorbs 62.3 by direct transitions. With only the radiative loss of a perfect absorber with that gap, a film's efficiency would be 14.1%.", "The remaining notes are on the crystal's structure and ground state.", "The magnetic order is undecided, since the lowest states are too close to rank with confidence.", "The gap depends on the order: in r²SCAN+rVV10 and on the same k-points, another state, with a net moment of 2.0 μB per formula unit, has a gap that is 0.12 eV narrower.", "The ground state's band edges weren't searched for again with spin–orbit coupling, so its gap with that may be too wide.", "Calculated moments can open a gap as narrow as this crystal's in one that is really a metal, as r²SCAN's do in TaSe₂, though a real gap may also be wider."]}, "run_times": {"this_property": ["HSE06 single point with band energies, 3 runs (24 atoms, 18 k-points, spin-polarised): from 81 s (bands at 5 k-points) to 2.8 min (bands at 13 k-points) on 32 vCPUs (Intel Xeon), summing to 6.0 min.", "PBEsol+U single point, 2 runs (24 atoms, 6 k-points, spin-polarised): 17 to 22 s each on 4 vCPUs (Intel Xeon).", "PBEsol+U search for the lowest filling of the orbitals (24 atoms, 6 k-points, spin-polarised, light settings): 3.2 min on 4 vCPUs (Intel Xeon).", "r²SCAN+rVV10 single point with independent-particle optics (24 atoms, 72 k-points, 286 bands, k·p interpolation between the k-points, spin-polarised): 2.6 min on 16 vCPUs (Intel Xeon).", "r²SCAN+rVV10 single point with independent-particle optics (24 atoms, 72 k-points, 1 k-point for the optics, 51 empty bands, spin-polarised): 79 s on 16 vCPUs (Intel Xeon).", "Together these used 4.5 vCPU-hours."]}}